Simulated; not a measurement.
{"formula": "HfCuAl", "space_group": "Imma", "property": "electric field gradients and quadrupole couplings", "method": {"name": "r²SCAN", "program": "dft", "known_error": "In our tests on 74 crystals, none a known magnet or with a U, 83 quadrupole couplings lay typically 10% from the measured ones, but small ones can be far off, and in four salts with nearly degenerate d orbitals Fe's Mössbauer splittings were mostly 1.6 to 3 times too large."}, "notes": ["The gradients are for atoms at rest. Vzz is the tensor's principal value of largest size. A coupling is the size of eQVzz/h, for the isotope's tabulated quadrupole moment Q (Stone, IAEA, INDC(NDS)-0833, 2021).", "Spin–orbit coupling is left out, which can move the gradients at and beside Hf. In our tests it moved some heavy elements' by next to nothing, and Bi's in Bi₂Se₃ by over half.", "The gradients are those of the magnetic state, whose order, uneven filling of the orbitals or slight distortion can give a site a gradient or an asymmetry that the structure's symmetry forbids. Where it makes a site's atoms differ, the largest is given. An NQR line leaves out the hyperfine field of that order, which would split it.", "The remaining notes are on the crystal's structure and ground state.", "r²SCAN can give a metal moments that are too large, or that the real one lacks, and can choose the wrong order."], "caution": "Some of these results are doubtful; see the notes after them.", "values": {"sites": {"Hf": {"Vzz_1e21_V_per_m2": -1.92, "asymmetry": 0.35, "isotope": "177Hf", "quadrupole_coupling_size_MHz": 157, "highest_NQR_line_MHz": 33.1}, "Cu": {"Vzz_1e21_V_per_m2": 2.53, "asymmetry": 0.83, "Vzz_axis": "at 31° to its shortest bond (to Al)", "isotope": "63Cu", "quadrupole_coupling_size_MHz": 13.5, "highest_NQR_line_MHz": 7.46}, "Al": {"Vzz_1e21_V_per_m2": 1.13, "asymmetry": 0.01, "isotope": "27Al", "quadrupole_coupling_size_MHz": 3.99, "highest_NQR_line_MHz": 1.2}}}, "structure": {"cell": {"a": 5.102, "b": 5.198, "c": 7.147}, "sites": [["Hf", "4e", 0, 0.25, 0.625], ["Cu", "4c", 0.25, 0.25, 0.25], ["Al", "4a", 0, 0, 0]], "relaxed_in": "r²SCAN", "starting_structure": "a guess, made by putting other elements into another crystal's structure, and relaxing or resizing it with learned potentials"}, "ground_state": {"method": "r²SCAN", "program": "dft", "energy_above_hull_meV_per_atom": 38, "magnetic_order": "ferromagnetic"}, "notes_on_the_results": {"notes": ["By Löwdin's projections, Cu's d orbitals hold 9.66 electrons, and dxy + dx²−y² − (dxz + dyz)/2 − dz² is +0.01, with z along the axis of Vzz. These counts move charge from anions to cations, so they compare only between sites with like neighbours, and to about 0.03 electron. A positive imbalance makes Vzz more positive, but uneven p orbitals, which aren't counted, often outweigh it.", "At Hf and Al, a coarser mesh of k-points may change the gradient by up to a quarter, or by 0.04 × 10²¹ V/m² where it is small.", "Where the asymmetry is near 1, Vzz's sign and axis say little.", "The remaining notes are on the crystal's structure and ground state.", "The crystal lies 38 meV per atom above another structure of this formula, one from Alexandria in space group P-62m."]}, "run_times": {"this_property": ["r²SCAN single point with electric field gradients, 2 runs (6 atoms, spin-polarised): 54 s (2,000 k-points) and 2.0 min (16×16×16 k-mesh) on 16 vCPUs (AMD EPYC).", "r²SCAN single point (6 atoms, 1,024 k-points, spin-polarised): 36 s on 16 vCPUs (AMD EPYC).", "Together these used 57 vCPU-minutes."]}}